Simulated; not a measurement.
{"material": "amorphous SiO₂/largely crystalline HfO₂ with an oxide layer of 50% La and 50% Mg", "family": "dipole layers between amorphous silica and largely crystalline hafnia", "design": {"dopant": "La", "codopant": "Mg", "share": 50}, "added_cations_1e14_per_cm2": {"La": 3.63, "Mg": 3.63}, "method": "Learned potentials made this structure. NEP89 quenched the two films, and PET-MAD relaxed them, and then, with every mass set to 25 u, melted the middle of the stack at 5000 K, held it at 3200 K for 4.5 ps, cooled it to 1400 K in 9 ps and then to 100 K, and relaxed it. r²SCAN at 500 eV (PAW, Γ point, dipole correction) then relaxed it for up to 12 steps, towards 0.12 eV/Å. Atoms tagged 0 stayed where the potentials put them, and those tagged 2 moved as one body. The undoped stacks' and crystalline oxides' values were calculated beforehand in the DFT code, with the same PAW files. A threshold shift is the vacuum step of a blank, which is the same stack with a layer of HfO₂, less this stack's.", "check_against_measurements": "This method missed its check: for six elements, differences between mean shifts were 0.32 V off, where 0.25 was allowed and predicting no change gives 0.44. That supports a large change's direction, and not its size. The other quantities are unchecked.", "limits": "There is no silicon channel, gate metal or fixed charge, and the layer was put at the interface by hand. The potentials have no explicit long-range electrostatics. PET-MAD's energies favour large dipoles more than r²SCAN's do, so it probably exaggerates differences between layers. The slab's free faces can set its gap. The melt's height is fixed by an assumed volume for each oxide, which the added thickness mostly repeats.", "note": "This is one small glass. Its step scatters from glass to glass by 0.6 to 1.2 V, depending on the layer, so only the mean of many is a prediction. A state's shares are as the DFT code divides it among the atoms, and another division would give other shares.", "zero_of_the_shifts": "The blank only adds HfO₂ to HfO₂, which should shift nothing, yet its vacuum step lies 0.26 ± 0.05 V from that of the stack with no layer, for an unknown cause. So the zero of these shifts is unsure by about that much, and those from the blank were mostly more negative than the measured ones.", "threshold_shift_of_all_cells_V": {"mean": -0.512, "standard_error": 0.077, "cells": 128, "mean_from_the_stack_with_no_layer": -0.247}, "r2SCAN": {"vacuum_step_hafnia_less_silica_eV": 0.012, "slab_gap_eV": 3.489, "highest_filled_state_shares": {"O": 0.95, "Si": 0.0, "Hf": 0.05, "Mg": 0.0, "La": 0.0}, "lowest_empty_state_shares": {"O": 0.56, "Si": 0.43, "Hf": 0.0, "Mg": 0.0, "La": 0.0}, "threshold_shift_V": -1.407, "largest_force_left_eV_per_angstrom": 0.101, "dopants": {"La": {"effective_coordination_number": 5.67, "oxygen_bond_angstrom": 2.439, "share_of_its_oxygens_on_Si": 0.48, "share_of_its_oxygens_on_Hf": 0.67}, "Mg": {"effective_coordination_number": 4.52, "oxygen_bond_angstrom": 2.064, "share_of_its_oxygens_on_Si": 0.5, "share_of_its_oxygens_on_Hf": 0.67}}, "Si_O_Si_bridges": 38, "oxygens_on_one_Si": 19, "O_O_bonds": 0}, "structure_from_the_learned_potentials": {"cell_angstrom": [10.5, 10.5, 29.0], "elements": "O O Si O Si O O O O O Si Si O O O O O O O Si O O Si O O O O O Si O O O O Si O Si O Si O O Si O O O Si O O O Si O Si Si Si Si Si O O O O O O O O O Si Si Si Si O Si O Si O O O Hf O O O O O O O Hf Hf O O O O O Hf Hf O O O O O O Hf Hf O O Hf O Hf O O Hf Hf O Hf Hf O O Hf O Hf O O Hf O O O O O O Hf O Hf O O Hf O O O Hf O Hf Hf O O Hf Hf O O Mg La O O Mg Mg Mg La O O O O O La La O O", "tags": "111011001000011111000100110010101011101010011011010000000011000001111111212212121112222111212211112111111221122112221222212122221122111211222112111111111111111111", "positions_angstrom": [[2.066, 3.328, 12.884], [9.465, 5.142, 10.759], [1.404, 0.694, 9.524], [2.556, 7.418, 8.878], [0.889, 0.925, 16.717], [4.641, 2.419, 11.986], [2.048, 0.667, 8.051], [3.734, 3.728, 6.118], [1.38, 9.635, 9.985], [0.396, 8.59, 7.834], [4.088, 7.032, 8.528], [5.14, 9.681, 6.999], [4.251, 5.845, 7.441], [8.631, 8.214, 17.533], [1.186, 7.829, 14.829], [7.874, 4.357, 12.684], [0.223, 7.378, 10.15], [0.554, 6.34, 12.616], [7.866, 5.01, 7.729], [4.957, 4.532, 6.802], [5.914, 10.472, 8.201], [8.142, 0.064, 9.687], [1.022, 4.642, 8.692], [4.654, 8.32, 7.738], [4.431, 10.492, 10.919], [6.344, 8.807, 10.283], [7.579, 8.41, 8.03], [7.849, 2.363, 8.468], [8.372, 2.323, 14.418], [9.134, 9.117, 5.957], [6.863, 2.347, 13.817], [1.551, 3.405, 7.78], [7.117, 4.229, 10.115], [1.189, 8.236, 9.182], [6.325, 9.798, 12.701], [10.032, 6.555, 11.359], [4.428, 8.057, 11.962], [7.139, 3.821, 8.548], [3.337, 5.59, 12.144], [9.204, 5.132, 5.586], [2.948, 4.57, 13.336], [6.347, 9.361, 5.924], [3.873, 10.435, 6.326], [1.432, 4.792, 10.133], [5.373, 9.307, 11.501], [7.524, 7.031, 5.842], [5.838, 5.839, 12.414], [10.392, 1.322, 9.329], [2.306, 0.413, 6.468], [2.287, 1.499, 10.632], [7.704, 5.474, 6.18], [7.001, 9.549, 9.024], [0.225, 5.644, 5.973], [2.143, 3.384, 6.238], [7.676, 8.526, 6.404], [5.615, 3.677, 8.019], [6.231, 4.824, 5.774], [2.024, 1.841, 5.734], [4.707, 6.483, 9.935], [8.294, 3.326, 15.753], [0.423, 7.21, 5.517], [0.58, 5.734, 7.567], [1.295, 9.807, 5.802], [1.266, 4.502, 5.409], [0.193, 8.676, 6.242], [4.612, 6.463, 11.594], [8.34, 4.065, 11.2], [8.798, 1.57, 9.566], [8.812, 7.417, 12.002], [3.625, 1.248, 11.612], [3.033, 0.653, 13.045], [0.729, 6.418, 14.222], [9.103, 6.906, 21.756], [5.305, 2.005, 16.425], [7.353, 9.659, 23.53], [5.606, 8.37, 23.15], [6.511, 6.987, 16.043], [2.108, 4.386, 21.567], [3.777, 5.296, 19.857], [3.857, 1.976, 23.589], [8.551, 0.712, 14.703], [7.403, 0.344, 19.902], [4.757, 10.136, 17.76], [9.11, 3.127, 23.155], [0.355, 0.542, 22.056], [5.611, 4.378, 21.57], [0.359, 1.976, 23.584], [3.847, 9.276, 15.138], [4.145, 4.223, 14.417], [9.822, 2.624, 13.722], [9.104, 8.371, 23.149], [7.383, 6.606, 17.828], [3.851, 9.66, 23.524], [7.355, 7.218, 23.577], [8.071, 0.992, 17.451], [2.145, 0.806, 17.82], [3.903, 0.366, 19.919], [8.139, 3.137, 18.944], [7.355, 5.787, 22.05], [8.407, 9.759, 16.168], [6.016, 8.034, 18.586], [0.275, 0.345, 19.881], [5.535, 4.472, 19.481], [1.895, 8.34, 18.633], [1.768, 4.442, 19.331], [3.852, 7.22, 23.576], [3.855, 4.416, 23.522], [2.025, 9.997, 19.476], [4.103, 1.614, 17.957], [0.351, 9.662, 23.521], [3.854, 5.789, 22.05], [7.01, 2.774, 17.273], [5.548, 2.499, 19.015], [7.359, 1.974, 23.591], [3.856, 0.542, 22.062], [0.357, 4.417, 23.518], [1.074, 1.7, 13.459], [5.609, 9.629, 21.572], [2.106, 6.909, 21.752], [5.61, 3.124, 23.157], [2.108, 1.656, 21.768], [6.446, 9.675, 15.821], [5.605, 6.903, 21.76], [9.095, 5.539, 17.72], [2.103, 9.632, 21.566], [9.108, 4.381, 21.567], [2.108, 3.128, 23.152], [5.608, 1.653, 21.775], [4.985, 8.417, 16.512], [9.988, 5.789, 15.054], [9.106, 1.657, 21.771], [7.357, 0.539, 22.063], [0.454, 5.79, 19.873], [6.213, 4.713, 17.577], [7.207, 5.668, 19.837], [2.104, 8.372, 23.146], [0.047, 10.047, 16.74], [5.821, 9.789, 19.485], [0.354, 5.791, 22.045], [7.36, 4.415, 23.525], [9.099, 9.632, 21.57], [9.378, 1.595, 18.971], [3.238, 4.934, 16.293], [0.356, 7.221, 23.572], [1.636, 1.212, 15.303], [2.133, 9.452, 14.129], [5.241, 0.653, 14.372], [0.301, 3.136, 19.482], [0.516, 10.352, 13.016], [9.203, 4.701, 19.575], [10.016, 4.266, 16.475], [5.854, 3.763, 12.807], [7.695, 6.448, 13.982], [10.45, 2.163, 17.16], [8.771, 2.464, 10.937], [3.309, 3.52, 17.827], [3.833, 6.668, 16.697], [1.401, 5.082, 17.246], [0.355, 7.401, 17.284], [8.842, 9.726, 12.658], [2.021, 5.372, 14.511], [8.701, 8.534, 14.571]]}, "structure_after_r2SCAN": {"cell_angstrom": [10.5, 10.5, 29.0], "elements": "O O Si O Si O O O O O Si Si O O O O O O O Si O O Si O O O O O Si O O O O Si O Si O Si O O Si O O O Si O O O Si O Si Si Si Si Si O O O O O O O O O Si Si Si Si O Si O Si O O O Hf O O O O O O O Hf Hf O O O O O Hf Hf O O O O O O Hf Hf O O Hf O Hf O O Hf Hf O Hf Hf O O Hf O Hf O O Hf O O O O O O Hf O Hf O O Hf O O O Hf O Hf Hf O O Hf Hf O O Mg La O O Mg Mg Mg La O O O O O La La O O", "tags": "111011001000011111000100110010101011101010011011010000000011000001111111212212121112222111212211112111111221122112221222212122221122111211222112111111111111111111", "positions_angstrom": [[1.88, 3.432, 12.808], [9.382, 5.171, 10.666], [1.34, 0.68, 9.486], [2.556, 7.418, 8.878], [0.539, 1.046, 16.554], [4.468, 2.516, 11.836], [2.048, 0.667, 8.051], [3.734, 3.728, 6.118], [1.377, 9.636, 9.98], [0.396, 8.59, 7.834], [4.088, 7.032, 8.528], [5.14, 9.681, 6.999], [4.251, 5.845, 7.441], [8.294, 8.285, 17.403], [0.913, 7.929, 14.704], [7.797, 4.397, 12.634], [0.171, 7.377, 10.08], [0.427, 6.39, 12.511], [7.866, 5.01, 7.729], [4.957, 4.532, 6.802], [5.914, 10.472, 8.201], [8.106, 0.071, 9.723], [1.022, 4.642, 8.692], [4.654, 8.32, 7.738], [4.282, 10.545, 10.848], [6.253, 8.839, 10.247], [7.579, 8.41, 8.03], [7.849, 2.363, 8.468], [8.136, 2.384, 14.268], [9.134, 9.117, 5.957], [6.665, 2.359, 13.582], [1.551, 3.405, 7.78], [7.058, 4.197, 10.114], [1.189, 8.236, 9.182], [6.155, 9.844, 12.628], [9.906, 6.6, 11.27], [4.289, 8.098, 11.849], [7.139, 3.821, 8.548], [3.195, 5.67, 12.077], [9.204, 5.132, 5.586], [2.771, 4.661, 13.27], [6.347, 9.361, 5.924], [3.873, 10.435, 6.326], [1.379, 4.751, 10.148], [5.228, 9.357, 11.418], [7.524, 7.031, 5.842], [5.706, 5.862, 12.366], [10.332, 1.271, 9.239], [2.306, 0.413, 6.468], [2.142, 1.579, 10.56], [7.704, 5.474, 6.18], [7.001, 9.549, 9.024], [0.225, 5.644, 5.973], [2.143, 3.384, 6.238], [7.676, 8.526, 6.404], [5.615, 3.677, 8.019], [6.231, 4.824, 5.774], [2.024, 1.841, 5.734], [4.702, 6.462, 9.911], [7.953, 3.412, 15.568], [0.423, 7.21, 5.517], [0.58, 5.734, 7.567], [1.295, 9.807, 5.802], [1.266, 4.502, 5.409], [0.193, 8.676, 6.242], [4.492, 6.502, 11.55], [8.306, 4.083, 11.176], [8.776, 1.57, 9.562], [8.674, 7.46, 11.872], [3.476, 1.322, 11.52], [2.846, 0.759, 12.939], [0.535, 6.492, 14.118], [8.691, 7.026, 21.54], [4.951, 2.09, 16.248], [6.941, 9.778, 23.314], [5.194, 8.49, 22.934], [6.191, 7.059, 15.862], [1.696, 4.506, 21.351], [3.377, 5.435, 19.667], [3.445, 2.096, 23.373], [8.308, 0.774, 14.576], [6.999, 0.455, 19.688], [4.38, 10.224, 17.56], [8.697, 3.247, 22.938], [-0.057, 0.662, 21.84], [5.199, 4.498, 21.354], [-0.053, 2.096, 23.367], [3.579, 9.341, 14.937], [3.941, 4.305, 14.362], [9.618, 2.686, 13.641], [8.692, 8.49, 22.933], [7.022, 6.689, 17.663], [3.438, 9.78, 23.308], [6.942, 7.338, 23.361], [7.707, 1.1, 17.262], [1.784, 0.941, 17.651], [3.507, 0.488, 19.707], [7.747, 3.247, 18.748], [6.943, 5.907, 21.834], [8.11, 9.846, 16.065], [5.672, 8.139, 18.396], [-0.124, 0.462, 19.679], [5.109, 4.559, 19.27], [1.55, 8.446, 18.474], [1.377, 4.549, 19.141], [3.44, 7.34, 23.36], [3.443, 4.535, 23.306], [1.63, 10.117, 19.276], [3.748, 1.703, 17.79], [-0.061, 9.781, 23.305], [3.441, 5.909, 21.834], [6.643, 2.885, 17.084], [5.199, 2.588, 18.832], [6.947, 2.094, 23.375], [3.444, 0.662, 21.846], [-0.055, 4.537, 23.302], [0.865, 1.796, 13.296], [5.197, 9.748, 21.356], [1.694, 7.028, 21.536], [5.197, 3.244, 22.941], [1.696, 1.776, 21.552], [6.158, 9.756, 15.695], [5.193, 7.022, 21.544], [8.712, 5.596, 17.487], [1.69, 9.752, 21.35], [8.695, 4.501, 21.351], [1.696, 3.248, 22.936], [5.196, 1.773, 21.559], [4.672, 8.504, 16.345], [9.775, 5.842, 14.898], [8.694, 1.777, 21.554], [6.945, 0.659, 21.847], [0.05, 5.911, 19.642], [5.778, 4.808, 17.356], [6.797, 5.758, 19.62], [1.692, 8.492, 22.93], [-0.291, 10.159, 16.625], [5.43, 9.882, 19.288], [-0.058, 5.911, 21.829], [6.948, 4.534, 23.309], [8.687, 9.752, 21.354], [8.981, 1.702, 18.802], [3.014, 5.033, 16.2], [-0.056, 7.341, 23.356], [1.321, 1.3, 15.151], [1.867, 9.524, 13.98], [5.01, 0.723, 14.253], [-0.104, 3.255, 19.292], [0.32, 10.448, 12.831], [8.823, 4.787, 19.365], [9.718, 4.311, 16.299], [5.73, 3.807, 12.612], [7.518, 6.488, 13.932], [10.084, 2.28, 16.965], [8.791, 2.49, 10.911], [2.987, 3.621, 17.74], [3.509, 6.791, 16.599], [1.099, 5.166, 17.076], [0.014, 7.441, 17.167], [8.642, 9.756, 12.579], [1.841, 5.486, 14.417], [8.454, 8.587, 14.491]]}, "run_times": ["melt and quench of 2 cells with the learned potential PET-MAD, 64 runs (162 atoms): 2,331 to 4,431 s each on 4 vCPUs (AMD EPYC, Intel Xeon).", "r²SCAN relaxation, 128 runs (162 atoms): 132 to 919 s each on 16 vCPUs (AMD EPYC, Intel Xeon).", "HSE06 single point, 4 runs (162 atoms): 407 to 680 s each on 16 vCPUs (AMD EPYC, Intel Xeon)."]}